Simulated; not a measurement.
{"formula": "LiSr3In2", "space_group": "P-3m1", "property": "plasma frequency and Fermi velocity", "method": {"name": "r²SCAN", "program": "The DFT code and BoltzTraP2 26.3.1", "known_error": "In our tests on 28 metals, its plasma frequencies missed the measured ones by 13% in the median and were mostly too high, most of all in the magnets Fe and FeSn, at 1.7 and 2.6 times the measured."}, "notes": ["BoltzTraP2 interpolated the bands from 3297 irreducible k-points. The sums over the Fermi surface are at 300 K, without spin–orbit coupling. The plasma frequency is Drude's, unscreened. All electrons are taken to have one mean free path λ, which isn't calculated. Correlations that make electrons heavier are left out.", "These are the figures of the magnetic order that is given, and can change much with that order."], "caution": "The crystal's structure or ground state is in some doubt; see the notes after the results.", "values": {"plasma_frequency_eV": 2.27, "rms_fermi_velocity_1e5_m_per_s": 3.66, "resistivity_times_mean_free_path_1e-16_ohm_m2": 38.1, "lowest_plasma_frequency_eV": 2.18, "highest_plasma_frequency_eV": 2.32, "resistivity_times_mean_free_path_along_best_axis_1e-16_ohm_m2": 36.2, "resistivity_times_mean_free_path_along_worst_axis_1e-16_ohm_m2": 42.7, "spin_polarisation_of_current_percent": -15}, "structure": {"cell": {"a": 5.783, "c": 14.183}, "sites": [["Li", "2d", "1/3", "2/3", 0.169], ["Sr", "2c", 0, 0, 0.2539], ["Sr", "2d", "1/3", "2/3", 0.4215], ["Sr", "2d", "1/3", "2/3", 0.9182], ["In", "1a", 0, 0, 0], ["In", "1b", 0, 0, 0.5], ["In", "2d", "1/3", "2/3", 0.6722]], "relaxed_in": "r²SCAN", "starting_structure": "a calculated one from the Alexandria database"}, "ground_state": {"method": "r²SCAN", "program": "dft", "energy_above_hull_meV_per_atom": 15, "magnetic_order": "ferrimagnetic", "kind_of_order_is_decided_in_this_method": false}, "notes_on_the_results": {"notes": ["The plasma frequency is 2.32 eV in the ab plane and 2.18 along c, with a root mean square of 2.27.", "The resistivity times λ is 36.2 × 10⁻¹⁶ Ω m² in the ab plane and 42.7 along c, with a harmonic mean of 38.1.", "The mean plasma frequency is 1.48 eV for the majority spin and 1.72 eV for the minority spin, which add in squares. In these sums the two spins have 0.20 and 0.31 states per eV and atom, with root-mean-square velocities of 3.80 and 3.57 × 10⁵ m/s. With one relaxation time, the current's spin polarisation is 15%, in favour of the minority spin.", "The remaining notes are on the crystal's structure and ground state.", "The magnetic order is undecided, since the lowest states are too close to rank with confidence. DFT often gives a metal weak moments that the real one lacks, so this one's may not be real."]}, "run_times": {"this_property": ["r²SCAN single point with band energies, 13 runs (12 atoms, 243 k-points, spin-polarised): from 39 s (bands at 31 k-points) to 3.1 min (bands at 1,099 k-points) on 16 vCPUs (Intel Xeon), summing to 19 min.", "BoltzTraP2, band interpolation and Boltzmann transport, 5 runs (12 atoms): from 3 s (13 bands, 31 irreducible k-points) to 11 s (14 bands, 1,103 irreducible k-points) on 4 vCPUs (AMD EPYC), summing to 26 s.", "BoltzTraP2, band interpolation and Boltzmann transport (12 atoms, 14 bands, 3,297 irreducible k-points): 46 s on 32 vCPUs (AMD EPYC).", "Together these used 5.5 vCPU-hours."]}}